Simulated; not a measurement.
{"formula": "K2CaUSe4", "space_group": "P2/m", "property": "relaxed structure and formation energy", "method": {"name": "r²SCAN+rVV10", "program": "dft", "known_error": "On compounds of Pa to Cm in our tests, with or without rVV10, it missed over 50 measured formation enthalpies by 0.07 to 0.08 eV per atom and 147 volumes by 2.2% on average. Its competing phases and elements may have used any of our builds. Put on one zero, their energies agreed within 0.13 meV per atom in nine of ten, but about one magnetic run in fifty ended in another state."}, "notes": ["A learned potential took the relaxation's first steps, and DFT finished it. No distortion of lower symmetry was looked for, except any that an order of spins or orbitals brings, so the crystal may be unstable against one.", "The hull is built from a list of measured and predicted phases of these elements, in the same method. Most of those were relaxed by a learned potential and then loosely by DFT, which in a few left the potential's cell as it was.", "In our tests the cohesive energies of Th to Cm missed by up to 1 eV per atom.", "A label such as K1 counts that element's sites, in the structure's order.", "The formation energy is relative to bcc K, fcc Ca, α-U and trigonal Se.", "Our list of phases has no other structure of this formula, so none was compared.", "A partly filled 5f shell has several states in r²SCAN, and a calculation can end in one that is up to 0.1 eV per atom above the lowest, with another gap and another ranking of the magnetic orders.", "The moments on uranium are the spins alone, without the orbital moment, which opposes the spin and is usually as large or larger. The real moments on uranium, and their order, may be quite different, or they may vanish.", "Uranium has no stable isotope, so this crystal is radioactive.", "r²SCAN+rVV10 can choose the wrong magnetic order, or give one to a crystal that really has none."], "caution": "Some of these results are doubtful; see the notes after them.", "structure": {"cell": {"a": 7.312, "b": 4.288, "c": 7.896, "beta": 107.97}, "sites": [["K", "1a", 0, 0, 0], ["K", "1e", 0.5, 0.5, 0], ["Ca", "1f", 0, 0.5, 0.5], ["U", "1g", 0.5, 0, 0.5], ["Se", "2m", 0.2508, 0, 0.7076], ["Se", "2n", 0.2722, 0.5, 0.2911]], "relaxed_in": "r²SCAN+rVV10", "before_relaxation": {"source": "a calculated one from the Alexandria database", "space_group": "P2/m", "cell": {"a": 7.404, "b": 4.293, "c": 8.019, "beta": 107.73}, "sites": [["K", "1a", 0, 0, 0], ["K", "1e", 0.5, 0.5, 0], ["Ca", "1f", 0, 0.5, 0.5], ["U", "1g", 0.5, 0, 0.5], ["Se", "2m", 0.2507, 0, 0.7047], ["Se", "2n", 0.2761, 0.5, 0.2956]]}}, "values": {"formation_energy_eV_per_atom": -1.79, "energy_above_hull_meV_per_atom": 0, "cohesive_energy_eV_per_atom": 4.4, "band_gap_eV": 0.51, "gap_is_direct": false, "least_direct_gap_eV": 0.69, "density_g_per_cm3": 4.74, "volume_Å3_per_atom": 29.43, "magnetic_order": "ferromagnetic", "kind_of_order_is_decided_in_this_method": false, "net_moment_μB_per_formula_unit": 2.0, "dimensions_of_bonding": 3, "is_polar": false, "nearest_neighbours_Å": {"U–Se": 2.8, "Ca–Se": 2.95, "K–Se": 3.23}, "neighbours": {"K1": "6 Se (4 at 3.32 and 2 at 3.36 Å) [KSe₆ octahedron, angles 80 to 100°]", "K2": "6 Se (2 at 3.23 and 4 at 3.26 Å) [KSe₆ octahedron, angles 78 to 102°]", "Ca": "6 Se (2 at 2.95 and 4 at 2.96 Å) [CaSe₆ octahedron, angles 84 to 96°]", "U": "6 Se (2 at 2.80 and 4 at 2.90 Å) [USe₆ octahedron, angles 85 to 95°]", "Se1": "1 U at 2.80 Å, 2 Ca at 2.96 Å and 3 K (2 at 3.26 and 1 at 3.36 Å)", "Se2": "2 U at 2.90 Å, 1 Ca at 2.95 Å and 3 K (1 at 3.23 and 2 at 3.32 Å)"}, "lowest_mixture_of_other_formulas": [{"formula": "K2USe3", "space_group": "C2/m", "share_of_atoms": 0.75, "formation_energy_eV_per_atom": -1.606, "structure_is_by_analogy": true}, {"formula": "CaSe", "space_group": "Fm-3m", "share_of_atoms": 0.25, "formation_energy_eV_per_atom": -2.337, "structure_is_from": "the Materials Project"}], "energy_above_that_mixture_meV_per_atom": -1}, "notes_on_the_results": {"notes": ["Through its 6 Se, Ca shares edges with 2 Ca and 4 U. Through its 6 Se, U shares edges with 4 Ca and 2 U. That count leaves out K.", "The magnetic order is undecided, since the states that were compared may fill their orbitals differently.", "The gap depends on the magnetic order: on the k-points of the final runs in r²SCAN+rVV10, an order with opposed spins at +11.6 meV per U has a gap about 0.3 eV wider than the given order's.", "The band gap is indirect, from Γ to the zone-boundary point k = (0, 0.5, 0.5). Both edges of the gap belong to the majority spin. The least direct gap within one spin lies at the zone-boundary point k = (0.5, 0, −0.5). r²SCAN puts the filled 5f levels of uranium too high and the empty ones too low, so the real gap may be much wider than r²SCAN's. Here k is in the reciprocal axes of the conventional cell.", "Its bands and formation energy have no values with spin–orbit coupling, since the further runs for that didn't find the crystal's gap again, even without the coupling. Those runs have no gap, with the coupling or without it."]}, "run_times": {"relaxation_and_ground_state": ["The learned potential PET-OMat, first guess at the structure, which DFT may not use (8 atoms): 15 s on 4 vCPUs (AMD EPYC).", "r²SCAN+rVV10 single point, 8 runs (8 atoms): from 13 s (54 k-points, light settings) to 60 s (72 k-points, spin-polarised, light settings) on 4 vCPUs (Intel Xeon), summing to 4.6 min.", "r²SCAN+rVV10 single point, 14 runs (spin-polarised): from 15 s (16 atoms, 36 k-points, light settings) to 41 s (32 atoms, 18 k-points, light settings) on 16 vCPUs (Intel Xeon), summing to 5.6 min.", "r²SCAN+rVV10 relaxation, 3 runs (spin-polarised): from 6.2 min (8 atoms, 168 k-points, 6 steps) to 8.8 min (16 atoms, 40 k-points, 4 steps) on 16 vCPUs (Intel Xeon), summing to 22 min.", "r²SCAN+rVV10 single point, 2 runs (16 atoms, 90 k-points, spin-polarised): 4.5 to 9.5 min each on 16 vCPUs (Intel Xeon).", "r²SCAN+rVV10 single point with band energies, 2 runs (8 atoms, 180 k-points, spin-polarised): 30 s (bands at 168 k-points) and 51 s (bands at 30 k-points) on 16 vCPUs (Intel Xeon).", "r²SCAN+rVV10 single point with band energies (8 atoms, 54 k-points, bands at 18 k-points, spin-polarised): 32 s on 4 vCPUs (Intel Xeon).", "r²SCAN+rVV10+SOC single point with band energies (8 atoms, 54 k-points, bands at 18 k-points): 26 s on 16 vCPUs (Intel Xeon).", "Together these used 12 vCPU-hours."]}}